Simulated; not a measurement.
{"formula": "In2AsP", "space_group": "I-42d", "property": "orbital make-up of the electronic states", "method": {"name": "r²SCAN+rVV10, with Löwdin's projections of the states", "program": "our DFT code", "known_error": "In our tests on 61 crystals, our DFT code and VASP agreed within 0.05 eV on a centre and 1 point on a share nine times in ten, but another choice of orbitals often changes a share by 10 to 60% of itself, and typically moves a centre by 0.1 eV, or by 0.3 for an early metal's d and 0.7 for a metal's p."}, "notes": ["Our DFT code projects the states on free atoms' orbitals, made orthogonal by Löwdin's method, and our own script averages over energy, so counts and shares are approximate.", "A shell's centre is the mean energy of the middle 80% of its filled states, over all its element's atoms, and its marks are the means around their 10% and 90% points. Its count includes its share of the bonds, so a formally empty shell has one too.", "Energies are from the valence-band top, and states are counted down to −17 eV. A shell may have gaps between its marks, so its centre is a mean and needn't be a level. Weight in a distant band can pull a mark far out, and the centre too.", "The shares of the highest filled and the lowest empty state are means over any states that are degenerate with them. Those within 0.3 eV can differ, since a flatter band nearby can outweigh that state.", "The rest of the states lies in shells that aren't named, such as most elements' outer s, or in no orbital, as between the atoms.", "These states are calculated without spin–orbit coupling, which would split In 5p."], "caution": "Some of these results are doubtful; see the notes after them.", "values": {"filled_shells": {"In 5s": {"electrons_per_atom": 1.0, "centre_eV": -5.96, "lower_mark_eV": -10.9, "upper_mark_eV": -3.1}, "In 5p": {"electrons_per_atom": 1.7, "centre_eV": null, "lower_mark_eV": null, "upper_mark_eV": -1.2}, "As 4s": {"electrons_per_atom": 1.5, "centre_eV": -10.54, "lower_mark_eV": -12.4, "upper_mark_eV": -7.1}, "As 4p": {"electrons_per_atom": 3.8, "centre_eV": -2.43, "lower_mark_eV": -5.5, "upper_mark_eV": -0.8}, "P 3p": {"electrons_per_atom": 3.8, "centre_eV": -2.73, "lower_mark_eV": -5.6, "upper_mark_eV": -0.9}}, "shares_within_0.3_eV_of_the_valence_band_top_percent": {"As 4p": 45, "P 3p": 41, "In 5p": 11, "the rest": 3}, "shares_within_0.3_eV_of_the_conduction_band_bottom_percent": {"In 5s": 53, "As 4s": 15, "P 3p": 6, "As 4p": 5, "In 5p": 2, "the rest": 19}, "shares_of_the_highest_filled_state_percent": {"As 4p": 48, "P 3p": 42, "In 5p": 8, "the rest": 3}, "shares_of_the_lowest_empty_state_percent": {"In 5s": 61, "As 4s": 18, "the rest": 21}}, "structure": {"cell": {"a": 5.984, "c": 11.958}, "sites": [["In", "8d", 0.2606, 0.25, 0.125], ["As", "4a", 0, 0, 0], ["P", "4b", 0, 0, 0.5]], "relaxed_in": "r²SCAN+rVV10", "starting_structure": "a calculated one from the Alexandria database"}, "ground_state": {"method": "r²SCAN+rVV10", "program": "our DFT code", "energy_above_hull_meV_per_atom": 2, "magnetic_order": "none"}, "notes_on_the_results": {"notes": ["Part of In 5p lies far down, among the s bands, which pull its lower mark down to −10.6 eV, and can pull its centre too, which comes out at −4.21 eV, so neither is given as a value.", "At the conduction-band bottom the band is so light that few k-points lie near it, so the shares within 0.3 eV of it may be off by 10 points.", "The remaining notes are on the crystal's structure and ground state.", "At its size, the gap in r²SCAN+rVV10 is typically 20 to 40% too narrow, by our tests, and can be under half the real one."]}, "run_times": {"this_property": ["Our DFT code, r²SCAN+rVV10 single point with density of states (8 atoms, 6×6×6 k-mesh, 11×11×11 k-mesh for the density of states): 26 s on 16 vCPUs (Intel Xeon)."]}}